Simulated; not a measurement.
{"formula": "ZrS2", "space_group": "P6_3mc", "property": "point defect", "of": {"defect": "interstitial H"}, "method": {"name": "HSE06 supercell at one k-point, with the atoms held where r²SCAN+rVV10 left them after a search in PBEsol, and corrected for its size", "program": "VASP 6.6.1, with our DFT code for the band gap and the permittivities, and pydefect 0.10.1 for the correction", "known_error": "Hydrogen's levels were 0.09 eV from measured ones on average in eight semiconductors."}, "notes": ["Charges from +1 to −1 were calculated, in a supercell of 54 atoms whose images lie 11.0 Å apart. There, at one mean-value k-point, away from Γ, VASP relaxed twelve defect structures with PBEsol, and then, with r²SCAN+rVV10, the best at each charge that the defect held. A relaxation stops, often at its first step in the second functional, once it is predicted to gain under 4 meV more in the first or 8 meV in the second, and that gain is counted. One that runs out of steps may have up to 50 meV left. The size correction (after Kumagai and Oba) uses a static permittivity of 5 to 43 by axis.", "Only its likeliest places were calculated, so a lower one may have been missed. Only the nearest neighbours are listed, so longer bonds may be left out.", "The remaining notes are on the crystal's structure and ground state.", "The gap in r²SCAN+rVV10 is typically 20 to 30% too narrow, by our tests."], "caution": "Some of these results are doubtful; see the notes after them.", "structure": {"cell": {"a": 3.677, "c": 11.854}, "sites": [["Zr", "2b", "1/3", "2/3", 0], ["S", "2a", 0, 0, 0.1216], ["S", "2b", "1/3", "2/3", 0.3785]], "relaxed_in": "r²SCAN+rVV10", "starting_structure": "a calculated one from the Open Quantum Materials Database"}, "values": {"host_band_gap_eV": 1.78, "stable_charges": [1, -1], "further_charges_may_be_stable": true, "transition_levels": [{"charges": "+1/-1", "above_valence_band_eV": 1.74, "below_conduction_band_eV": 0.04}]}, "ground_state": {"method": "r²SCAN+rVV10", "program": "our DFT code", "energy_above_hull_meV_per_atom": 0, "magnetic_order": "none"}, "notes_on_the_results": {"notes": ["VASP then ran HSE06 on three of the defect's structures and on the perfect cell, with the atoms held. Those are the states that were stable in r²SCAN or might become so, and the hybrid hasn't tested any other charge. The valence-band top is the perfect cell's highest level, moved by r²SCAN's step from its k-point to the true top, and the gap of 1.8 eV is HSE06's by our DFT code.", "As the Fermi level rises through the gap, the defect's charge goes from +1 to −1. (+1/−1) lies 1.74 eV above the valence-band top and 0.04 eV below the conduction-band bottom. It takes more than one electron at once, but there the charge 0 lies 0.02 eV higher by a hydrogen-like estimate, so near that a negative U isn't shown.", "Counting from the valence-band top, the study from r²SCAN+rVV10's energies, in the same gap, has (+1/−1) at 1.70 eV.", "At a charge of +1, it has 1 S at 1.35 Å. At a charge of −1, it has 3 Zr at 2.07 Å and 4 S at 2.42 Å.", "The level (+1/−1) lies so near the conduction-band bottom that the charge −1 may not be stable."]}, "run_times": {"this_property": ["Our DFT code, r²SCAN single point, 2 runs (6 atoms): 6 s (72 k-points) and 8 s (400 k-points) on 4 vCPUs (AMD EPYC).", "Our DFT code, r²SCAN single point with band energies, 4 runs (6 atoms): from 6 s (72 k-points, bands at 24 k-points) to 9 s (72 k-points, bands at 64 k-points) on 4 vCPUs (AMD EPYC), summing to 30 s.", "Our DFT code, HSE06 single point with band energies (6 atoms, 192 k-points, bands at 1 k-point): 22 s on 16 vCPUs (AMD EPYC).", "Our DFT code, r²SCAN DFPT Γ-point phonons, permittivity and Born charges with their ground state (6 atoms, 192 k-points, 576-point k-mesh for the density and further k-points of its own for the field's response): 22 s on 16 vCPUs (AMD EPYC).", "pydefect, finite-size charge corrections, 14 runs: 2 to 3 s each on 4 vCPUs (AMD EPYC), summing to 40 s.", "Its runs, timed or not, include those on the perfect crystal, and the semilocal search for the defect's structures."]}}